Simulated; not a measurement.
{"formula": "EuAuSb", "space_group": "P6_3/mmc", "property": "sound speeds, the Debye temperature, and rough estimates of the thermal conductivity", "method": {"name": "Christoffel's equation for sound, starting from the crystal as relaxed in BLYP", "program": "dft", "run_in": "BLYP", "by_quantity": ["Debye temperature, longitudinal speed of sound, transverse speed of sound: BLYP, from the elastic constants"], "in_general": "The elastic constants, from strained cells in the ground state's own method, give the speeds and the Debye temperature. Cahill's model gives the conductivity of a glass, and Slack's formula a rough one for the crystal, with no scattering calculated and the anharmonicity guessed from Poisson's ratio. In our test on 51 measured crystals, with r²SCAN's elastic constants, Slack's was typically off by a factor of 2.6, either way. The ground state's own program gives the stresses. Our own scripts fit the elastic constants to them, and apply the published formulas."}, "caution": "Some of these results are doubtful; see the notes after them.", "structure": {"cell": {"a": 4.834, "c": 8.763}, "sites": [["Eu", "2a", 0, 0, 0], ["Au", "2c", "1/3", "2/3", 0.25], ["Sb", "2d", "1/3", "2/3", 0.75]], "relaxed_in": "BLYP", "starting_structure": "a measured one from the Crystallography Open Database"}, "values": {"longitudinal_sound_speed_of_a_polycrystal_in_km/s": 2.69, "shear_sound_speed_of_a_polycrystal_in_km/s": 1.39, "Debye_mean_of_the_sound_speeds_in_km/s": 1.53, "highest_sound_speed_in_any_direction_in_km/s": 3.14, "lowest_sound_speed_in_any_direction_in_km/s": 1.25, "acoustic_impedance_of_a_polycrystal_in_MRayl": 23.8, "Debye_temperature_from_the_elastic_constants_in_K": 148, "least_lattice_thermal_conductivity_at_300_K_by_Cahill's_model_in_W/(m_K)": 0.31, "lattice_thermal_conductivity_at_300_K_by_Slack's_formula_in_W/(m_K)": null}, "notes_on_the_results": {"notes": ["Sound, from the elastic constants by the DFT code's BLYP: in a polycrystal 2.69 km/s lengthwise and 1.39 in shear, from a bulk modulus of 41.4 GPa, a shear modulus of 16.9 GPa and a density of 8.82 g/cm³. Its acoustic impedance is 23.8 MRayl.", "The three waves' speeds in km/s are 3.14, 1.37 and 1.25 along a; 2.38, 1.25 and 1.25 along c. Over all directions they range from 1.25 to 3.14.", "Debye temperature: 148 K, from a mean speed of 1.53 km/s, which is over the single crystal's directions and weights the slowest waves most.", "Cahill's model gives 0.31 W/(m K) at 300 K for the conductivity that its lattice would have as a glass, which is roughly the least that it could have.", "In BLYP it is a metal, whose electrons carry and scatter heat, so Slack's estimate is left out.", "A strain moves atoms by up to 0.12 Å, so a constant may depend on the strain's size."]}, "run_times": {"this_calculation": ["BLYP relaxation in a fixed cell for the elastic constants, 11 runs (6 atoms, 1,568 k-points, spin-polarised): from 10 s (1 step) to 5.1 min (13 steps) on 16 vCPUs, summing to 17 min.", "BLYP single point for the elastic constants (6 atoms, 1,568 k-points, spin-polarised): 55 s on 4 vCPUs (AMD EPYC).", "Together these used 4.7 vCPU-hours."]}}